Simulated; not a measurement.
{"formula": "Sr2GeF8", "space_group": "C2/m", "property": "lattice thermal conductivity", "of": {"temperature_K": 300}, "method": {"name": "the phonons' Boltzmann equation by relaxation times, with three-phonon and isotope scattering, and wave-like tunnelling between branches, on forces from r²SCAN", "program": "The DFT code and phono3py 4.13, with our own scripts for the force constants", "known_error": "In our tests near 300 K, some in PBEsol, crystals that were too anharmonic for this method or had imaginary modes came out at 0.3 to 4 times the measured value."}, "notes": ["The crystal is taken as perfectly ordered, and any mixing of its elements on one kind of site, as in a solid solution, would usually lower the conductivity, and greatly if their masses differ widely.", "An element's sites are numbered in the order in which the structure lists them.", "Wavevectors q are in the reciprocal axes of the conventional cell.", "The remaining notes are on the crystal's structure and ground state.", "The gap of a halide in r²SCAN is typically 25 to 35% too narrow, by our tests."], "caution": "Some of these results are doubtful; see the notes after them.", "structure": {"cell": {"a": 9.854, "b": 7.479, "c": 4.677, "beta": 109.62}, "sites": [["Sr", "4i", 0.336, 0, 0.644], ["Ge", "2a", 0, 0, 0], ["F", "4i", 0.111, 0, 0.7727], ["F", "4i", 0.4069, 0, 0.1931], ["F", "8j", 0.1172, 0.1695, 0.242]], "relaxed_in": "r²SCAN", "starting_structure": "a calculated one from the Alexandria database"}, "values": {"conductivity_W_per_m_K": null}, "ground_state": {"method": "r²SCAN", "program": "dft", "energy_above_hull_meV_per_atom": 22, "magnetic_order": "none"}, "notes_on_the_results": {"notes": ["The conductivity isn't settled, since the fitted force constants give imaginary phonons, among them one of 22i cm⁻¹ at q = (0, 0, 1/2) (in the Brillouin zone of C2/m), with 100% of its kinetic energy on F (52% on F1 and 44% on F3), so the crystal may be unstable at 0 K in this method, though the error from the fit or the k-points can be as large in a soft mode.", "With the imaginary modes simply left out, phono3py gives 2.5 W/(m K) at 300 K, as a mean over directions, with principal values from 2.0 to 3.2. That is by relaxation times and tunnelling, and without four-phonon scattering. It may be far off, and counts as no value. In our test in DFT, five real crystals with modes of up to 110i cm⁻¹ came out at 0.3 to 1.9 times their measured conductivities.", "Its harmonic spectrum, by frozen waves, leaves it unsettled whether any mode is imaginary. The lowest came out at 14i cm⁻¹ at q = (0, 0, 1/2)."]}, "run_times": {"this_property": ["Drawing of randomly displaced supercells: 2 s on 4 vCPUs (AMD EPYC).", "r²SCAN single point, 96 runs: from 7 s (33 atoms, 4 k-points) to 20 s (44 atoms, 2×2×2 k-mesh) on 4 vCPUs (AMD EPYC), summing to 21 min.", "r²SCAN single point, 36 runs (55 atoms): from 6 s to 15 s (both of those: 2×2×2 k-mesh) on 16 vCPUs, summing to 5.0 min.", "r²SCAN DFPT permittivity and Born charges with their ground state (11 atoms, 60 k-points, further k-points of its own for the field's response): 11 s on 16 vCPUs (AMD EPYC).", "phono3py, harmonic phonons, after a fit of force constants to given forces (11 atoms, 770 q-points): 62 s on 16 vCPUs (AMD EPYC).", "phono3py, phonon Boltzmann transport by relaxation times with three-phonon scattering, after a fit of force constants to given forces (11 atoms, 770 q-points): 2.9 min on 16 vCPUs (AMD EPYC).", "Together these used 3.8 vCPU-hours."]}}